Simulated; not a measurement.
{"formula": "SrMgSi2", "space_group": "Pnma", "property": "surface energy and work function", "of": {"face": "(0 0 1)", "terminations": ["Mg, with Si at 0.13 Å beneath it as cut", "Mg, with Si at 0.34 Å beneath it as cut"]}, "method": {"name": "r²SCAN on a slab", "program": "dft", "known_error": "In our r²SCAN tests, work functions were 0.2 eV too low on average and up to 0.7 (37 faces of 16 crystals), and five elements' mean surface energies within 21% of measurement; compounds' are untested."}, "notes": ["The surface stress is rough: in our test on one face of a metal, it went from 0.8 to 1.9 N/m with the mesh and the thickness.", "The cut breaks 15.6 Sr–Si (3.10 to 3.55 Å), 9.4 Sr–Mg (3.38 to 3.64 Å), 3.1 Mg–Mg (3.22 Å), 3.1 Mg–Si (2.71 to 2.73 Å) and 3.1 Si–Si (2.34 to 2.41 Å) bonds per nm², for the two new faces together.", "The slab's two sides differ, so its energy and stress are their means, and any pair of numbers is in the order of the terminations.", "The slab is bare and stoichiometric. A learned potential (PET-OMat) chose its cut and starting positions, from which r²SCAN relaxed it, with its middle held. A reconstruction may have been missed, and no other thickness was tried."], "caution": "Some of these results are doubtful; see the notes after them.", "values": {"mean_surface_energy_J_per_m2": 0.78, "work_function_eV": [3.58, 3.18], "mean_tensile_surface_stress_averaged_over_directions_N_per_m": 1.0, "outer_atoms_move_out_from_slab_middle_A": [{"Mg": -0.17}, {"Mg": -0.14}]}, "structure": {"cell": {"a": 14.397, "b": 4.439, "c": 11.397}, "sites": [["Sr", "4c", 0.0621, 0.25, 0.2403], ["Sr", "4c", 0.3045, 0.25, 0.478], ["Mg", "4c", 0.0596, 0.25, 0.5583], ["Mg", "4c", 0.3109, 0.25, 0.1817], ["Si", "4c", 0.0317, 0.25, 0.9714], ["Si", "4c", 0.1067, 0.25, 0.7889], ["Si", "4c", 0.2765, 0.25, 0.7759], ["Si", "4c", 0.3679, 0.25, 0.9534]], "relaxed_in": "r²SCAN", "starting_structure": "a calculated one from the Materials Project", "slab": {"atoms": 32, "thickness_A": 11.4, "surface_cell": {"a": 4.44, "b": 14.4, "gamma": 90.0}}}, "ground_state": {"method": "r²SCAN", "program": "dft", "energy_above_hull_meV_per_atom": 0, "magnetic_order": "none"}, "notes_on_the_results": {"notes": ["The final run, on a finer mesh than the relaxation's, leaves forces of up to 0.14 eV/Å, so the moves are rough.", "Another cut of this face gives 0.86 J/m², as the mean of its two sides."]}, "run_times": {"this_property": ["The learned potential PET-OMat, first guess at the structure, which DFT may not use (32 atoms): 8 s on 4 vCPUs (AMD EPYC).", "The learned potential PET-OMat, screening and relaxations of candidate slabs, 4 runs: from 77 s (at most 112 atoms, 1 face) to 3.3 min (at most 112 atoms, 13 faces) on 16 vCPUs (AMD EPYC), summing to 7.4 min.", "r²SCAN relaxation in a fixed cell, 6 runs (cell with vacuum): from 51 s (32 atoms, 36 k-points, 6 steps) to 3.8 min (128 atoms, 8 k-points, 7 steps) on 16 vCPUs (AMD EPYC), summing to 11 min.", "r²SCAN single point, 10 runs: from 41 s (32 atoms, 325 k-points) to 2.2 min (128 atoms, 15 k-points, cell with vacuum) on 16 vCPUs (AMD EPYC), summing to 12 min.", "Together these used 8.1 vCPU-hours.", "These runs were for 6 cuts of its faces together."]}}